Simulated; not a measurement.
{"material": "amorphous As₁₅Ge₁₃Se₇₂", "family": "infrared chalcogenide glasses", "design": {"base": "Se", "second": "As", "second_percent": 15, "third": "Ge", "third_percent": 13, "fourth": null, "fourth_percent": 0}, "nominal_atomic_percent": {"As": 15.0, "Ge": 13.0, "Se": 72.0}, "method": "A learned potential (a NEP) cooled 6 melts of about 100 atoms (starting temperature 1200 K) at 0.7 K/ps, under 0.3 GPa, and another, PET-MAD, annealed them. r²SCAN+rVV10 then relaxed each glass's atoms and volume at 0 K. The melts were cooled under a load, which was chosen to bring six trial glasses near their measured densities. So fast a quench leaves more disorder than a real glass has, and the composition may really crystallise or unmix. VASP then calculated the cells in r²SCAN+rVV10 at one k-point, without spin. A cell counts as relaxed if no force is over 0.15 eV/Å. A learned potential proposes how the ions follow a strain or a field, and directions in which it slides are pinned. That can leave one cell's modulus a fifth too high. The moduli are Voigt's averages, an upper bound. Neighbours are counted within 0.4 Å of the sum of their covalent radii but not across four-membered rings, and their means are over the atoms. The mean bond length averages each kind of bond's median. The formation energy is from the elements' crystals and molecules, whose runs had their own cutoff and k-meshes, with no correction. The electrons' responses are plain r²SCAN's. The spectrum is of independent electrons on a finer mesh, with the empty bands raised by HSE06's shift. Tauc's line is fitted where α is 100,000 to 400,000 per cm. The index is at 1550 nm, from that spectrum alone. The index leaves out the defects' absorption, below the Tauc gap or under 0.25 eV in r²SCAN. A nearly gapless cell's index can be a fifth from the others'.", "check_against_measurements": {"summary": "Against measurements on chalcogenide films and glasses, this method's mean error, and its root-mean-square error in a change, were: density 3% low and 4% (32 cases, and 1 with no value); Young's modulus 14% low and 20% (32 cases); index 7% high and 11% (18 cases); dielectric constant κ 4% high and 24% (8 cases, and 2 with no value); Tauc gap 22% low and 29% (27 cases). Over amorphous materials of all sorts, they were 1% high and 2% for 50 bond lengths, and 1% high and 13% for 53 coordination numbers. Between like materials the Tauc gap did no better than predicting no change. There were too few cases to judge dielectric constant κ. No formation energy or thermal conductivity was compared.", "properties": {"density": {"bar": "met", "least_change_taken_as_resolved": "10%"}, "Young's modulus": {"bar": "missed, with an error in a change of 20%, against a bar of 13% and 44% for predicting no change", "least_change_taken_as_resolved": "22%"}, "refractive index": {"bar": "missed, with an error in a change of 11%, against a bar of 3.5% and 22% for predicting no change", "least_change_taken_as_resolved": "13%"}, "mean bond length": {"bar": "missed, with an error in a change of 2.7% among films, against a bar of 2% and 22% for predicting no change", "least_change_taken_as_resolved": "4%"}, "mean coordination number": {"bar": "missed, with an error in a change of 13% (15% among films), against a bar of 10% and 69% for predicting no change", "least_change_taken_as_resolved": "17%"}}, "failed": {"Tauc gap, between like materials": "an error in a change of 29%, against a bar of 9% and 24% for predicting no change"}}, "remarks": ["Tauc's line is fitted to the cells' mean r²SCAN spectrum of independent electrons, raised by that much, where α is 100,000 to 400,000 cm⁻¹."], "density_g_per_cm3": {"mean": 4.238, "standard_error": 0.047, "cells": 6}, "youngs_modulus_gpa": {"mean": 13.829, "standard_error": 0.837, "cells": 6}, "refractive_index": {"mean": 2.556, "standard_error": 0.029, "cells": 4}, "static_dielectric_constant": {"mean": 8.384, "standard_error": 0.251, "cells": 4}, "tauc_gap_ev": {"mean": 1.785, "standard_error": 0.036, "cells": 4}, "mean_coordination": {"mean": 2.413, "standard_error": 0.003, "cells": 6}, "mean_bond_length_angstrom": {"mean": 2.394, "standard_error": 0.001, "cells": 6}, "formation_energy_ev_per_atom": {"mean": -0.083, "standard_error": 0.002, "cells": 6}, "reuss_lower_bound_on_youngs_modulus_gpa": 11.647, "neighbours": {"As": {"Se": {"number": 3.022, "median_distance_angstrom": 2.43}}, "Ge": {"Se": {"number": 4.0, "median_distance_angstrom": 2.38}}, "Se": {"As": {"number": 0.63, "median_distance_angstrom": 2.43}, "Ge": {"number": 0.722, "median_distance_angstrom": 2.38}, "Se": {"number": 0.648, "median_distance_angstrom": 2.355}}}, "spectrum": {"note": "Near and below the gap it includes the defect states that so fast a quench leaves.", "photon_energy_ev": [0.8, 1.3, 1.8, 2.3, 2.8, 3.3, 3.8, 4.3, 4.8], "epsilon_2": [0.0, 0.093, 0.193, 1.449, 4.033, 6.175, 7.413, 7.387, 7.363]}, "notes_on_the_results": {"remarks": ["HSE06's highest filled and lowest empty levels at Γ, which may be a defect's, lie 1.97, 1.36, 1.92, 1.99 eV apart in the cells. It puts the six levels on each side of the gap 0.60 eV further apart, on average, than r²SCAN does.", "The cells' own indices are 2.585, 2.614, 2.543, 2.479, and those cells' mean density is 4.194 g/cm³."]}, "run_times": ["melt and quench on a learned NEP in LAMMPS, and an anneal on PET-MAD-S 1.6, 6 runs (97 to 103 atoms): 1,131 to 1,295 s each on 4 vCPUs (AMD EPYC).", "r²SCAN+rVV10 relaxation in VASP, 6 runs (97 to 103 atoms): 357 to 1,178 s each on 16 vCPUs (AMD EPYC, Intel Xeon).", "r²SCAN response to a field in VASP, 4 runs (97 to 103 atoms): 1,374 to 2,549 s each on 16 vCPUs (AMD EPYC).", "r²SCAN+rVV10 force constants in VASP, 4 runs (97 to 103 atoms): 821 to 908 s each on 16 vCPUs (AMD EPYC, Intel Xeon).", "r²SCAN+rVV10 elastic constants in VASP, 6 runs (97 to 103 atoms): 973 to 1,390 s each on 16 vCPUs (AMD EPYC, Intel Xeon).", "HSE06 levels in VASP, 4 runs (97 to 103 atoms): 171 to 252 s each on 16 vCPUs (AMD EPYC).", "r²SCAN optical spectrum in VASP, 4 runs (97 to 103 atoms): 403 to 801 s each on 16 vCPUs (AMD EPYC, Intel Xeon)."]}